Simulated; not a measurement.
{"formula": "Sc2CrC3", "space_group": "Pbam", "property": "plasma frequency and Fermi velocity", "method": {"name": "r²SCAN", "program": "The DFT code and BoltzTraP2 26.3.1", "known_error": "In our tests on 28 metals, its plasma frequencies missed the measured ones by 13% in the median and were mostly too high, most of all in the magnets Fe and FeSn, at 1.7 and 2.6 times the measured."}, "notes": ["BoltzTraP2 interpolated the bands from 158 irreducible k-points. The sums over the Fermi surface are at 300 K, without spin–orbit coupling. The plasma frequency is Drude's, unscreened. All electrons are taken to have one mean free path λ, which isn't calculated. Correlations that make electrons heavier are left out.", "These are the figures of the magnetic order that is given, and can change much with that order.", "The remaining notes are on the crystal's structure and ground state.", "r²SCAN can give a metal moments that are too large, or that the real one lacks, and can choose the wrong order."], "structure": {"cell": {"a": 5.771, "b": 14.095, "c": 3.284}, "sites": [["Sc", "2a", 0, 0, 0], ["Sc", "2d", 0, 0.5, 0.5], ["Sc", "4g", 0.1242, 0.3129, 0], ["Cr", "4h", 0.2013, 0.1539, 0.5], ["C", "4g", 0.1819, 0.5919, 0], ["C", "4h", 0.1053, 0.7784, 0.5], ["C", "4h", 0.1376, 0.8825, 0.5]], "relaxed_in": "r²SCAN", "starting_structure": "a measured one from the Crystallography Open Database"}, "values": {"plasma_frequency_eV": 2.72, "rms_fermi_velocity_1e5_m_per_s": 3.08, "resistivity_times_mean_free_path_1e-16_ohm_m2": 21.4, "lowest_plasma_frequency_eV": 1.74, "highest_plasma_frequency_eV": 3.91, "resistivity_times_mean_free_path_along_best_axis_1e-16_ohm_m2": 10.9, "resistivity_times_mean_free_path_along_worst_axis_1e-16_ohm_m2": 46.9, "spin_polarisation_of_current_percent": 8}, "ground_state": {"method": "r²SCAN", "program": "dft", "energy_above_hull_meV_per_atom": 0, "magnetic_order": "ferromagnetic"}, "notes_on_the_results": {"notes": ["The plasma frequency is 3.91 eV along c, 1.98 along a and 1.74 along b, with a root mean square of 2.72.", "The resistivity times λ is 10.9 × 10⁻¹⁶ Ω m² along c, 37.0 along a and 46.9 along b, with a harmonic mean of 21.4.", "The mean plasma frequency is 2.00 eV for the majority spin and 1.85 eV for the minority spin, which add in squares. In these sums the two spins have 0.19 and 0.14 states per eV and atom, with root-mean-square velocities of 3.01 and 3.18 × 10⁵ m/s. With one relaxation time, the current's spin polarisation is 8%, in favour of the majority spin."]}, "run_times": {"this_property": ["r²SCAN single point with band energies, 3 runs (24 atoms, 384 k-points, spin-polarised): from 65 s (bands at 64 k-points) to 2.1 min (bands at 320 k-points) on 16 vCPUs (AMD EPYC), summing to 4.8 min.", "BoltzTraP2, band interpolation and Boltzmann transport, 2 runs (24 atoms, 21 bands): 4 s (64 irreducible k-points) and 5 s (158 irreducible k-points) on 4 vCPUs (Intel Xeon).", "Together these used 78 vCPU-minutes."]}}